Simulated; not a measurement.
{"formula": "Cr2Co5Ir", "space_group": "Amm2", "property": "Bader charges", "method": {"name": "r²SCAN, with Bader's analysis of the density", "program": "our DFT code", "known_error": "In our tests on over 100 crystals, our DFT code's and VASP's mean charges of an element differed by 0.01 e in the median, and by about 0.3 e at most, in perchlorates, where our DFT code's match a calculation with all the electrons."}, "notes": ["Sites are numbered by element in the order of the structure's list, and are given only where an element's atoms differ by 0.05 e or more.", "A Bader charge is not an oxidation state: in a salt it's usually smaller, and in an alloy it also counts how the atoms share the space.", "Our own script averages the atoms' charges, and gives any maximum of the density on a bond between two like atoms of a non-metal or metalloid to those atoms.", "Electrons between the atoms, as in an electride, count as an atom's unless the density has a maximum there.", "The values leave out spin–orbit coupling.", "The remaining notes are on the crystal's structure and ground state.", "r²SCAN puts the magnetic metals Cr, Fe and Co too low in energy beside many of their compounds, so one that has been made can seem unstable, most of all where that element is among its competing phases.", "r²SCAN can give a metal moments that are too large, or that the real one lacks, and can choose the wrong order."], "structure": {"cell": {"a": 4.126, "b": 5.101, "c": 8.888}, "sites": [["Cr", "2a", 0, 0, 0], ["Cr", "2b", 0.5, 0, 0.3344], ["Co", "2a", 0, 0, 0.5063], ["Co", "4d", 0, 0.2499, 0.2437], ["Co", "4e", 0.5, 0.2433, 0.585], ["Ir", "2b", 0.5, 0, 0.8307]], "relaxed_in": "r²SCAN", "starting_structure": "a calculated one from the Open Quantum Materials Database"}, "values": {"mean_charges_e": {"Cr": 0.82, "Co": -0.11, "Ir": -1.09}, "charges_of_unlike_sites_e": {"Co1": -0.17, "Co2": -0.1, "Co3": -0.1}, "mean_basin_volumes_Å3": {"Cr": 9.8, "Co": 11.3, "Ir": 17.3}}, "ground_state": {"method": "r²SCAN", "program": "our DFT code", "energy_above_hull_meV_per_atom": 111, "magnetic_order": "ferrimagnetic"}, "run_times": {"this_property": ["Our DFT code, r²SCAN single point with Bader charges (8 atoms, 1,000 k-points, spin-polarised): 92 s on 16 vCPUs (AMD EPYC)."]}}